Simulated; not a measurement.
{"formula": "NaLaS2", "space_group": "R-3m", "property": "orbital make-up of the electronic states", "method": {"name": "r²SCAN+rVV10, with Löwdin's projections of the states", "program": "our DFT code", "known_error": "In our tests on 61 crystals, our DFT code and VASP agreed within 0.05 eV on a centre and 1 point on a share nine times in ten, but another choice of orbitals often changes a share by 10 to 60% of itself, and typically moves a centre by 0.1 eV, or by 0.3 for an early metal's d and 0.7 for a metal's p."}, "notes": ["Our DFT code projects the states on free atoms' orbitals, made orthogonal by Löwdin's method, and our own script averages over energy, so counts and shares are approximate.", "A shell's centre is the mean energy of the middle 80% of its filled states, over all its element's atoms, and its marks are the means around their 10% and 90% points. Its count includes its share of the bonds, so a formally empty shell has one too.", "Energies are from the valence-band top, and states are counted down to −12 eV, or −17 for La 5d and S 3p. A shell may have gaps between its marks, so its centre is a mean and needn't be a level. Weight in a distant band can pull a mark far out, and the centre too.", "The shares of the highest filled and the lowest empty state are means over any states that are degenerate with them. Those within 0.3 eV can differ, since a flatter band nearby can outweigh that state.", "The rest of the states lies in shells that aren't named, such as most elements' outer s, or in no orbital, as between the atoms. Most metals' empty p shells aren't projected on, so their neighbours' counts and shares take in part of that weight.", "The d shell of La is wide enough to take in part of the neighbours' states, so its weight in the filled states can be too high.", "The f shell of La is empty in the free atom, so its count is mixed in from other states, and its weight in the filled states depends much on the projection.", "r²SCAN puts the empty f levels of La too low, so their share of the lowest empty states can be too high.", "The remaining notes are on the crystal's structure and ground state.", "The gap in r²SCAN+rVV10 is typically 20 to 30% too narrow, by our tests."], "values": {"filled_shells": {"La 5d": {"electrons_per_atom": 1.8, "centre_eV": null, "lower_mark_eV": null, "upper_mark_eV": -0.7}, "La 4f": {"electrons_per_atom": 0.2, "centre_eV": -0.66, "lower_mark_eV": -3.7, "upper_mark_eV": -0.2}, "S 3p": {"electrons_per_atom": 4.9, "centre_eV": -1.1, "lower_mark_eV": -2.1, "upper_mark_eV": -0.3}}, "shares_within_0.3_eV_of_the_valence_band_top_percent": {"S 3p": 91, "La 4f": 5, "La 5d": 2, "the rest": 3}, "shares_within_0.3_eV_of_the_conduction_band_bottom_percent": {"La 5d": 76, "S 3p": 10, "La 4f": 4, "the rest": 10}, "shares_of_the_highest_filled_state_percent": {"S 3p": 91, "La 4f": 7, "the rest": 2}, "shares_of_the_lowest_empty_state_percent": {"La 5d": 81, "S 3p": 9, "the rest": 10}}, "structure": {"cell": {"a": 4.208, "c": 19.646}, "sites": [["Na", "3a", 0, 0, 0], ["La", "3b", 0, 0, 0.5], ["S", "6c", 0, 0, 0.2464]], "relaxed_in": "r²SCAN+rVV10", "starting_structure": "a calculated one from the Alexandria database"}, "ground_state": {"method": "r²SCAN+rVV10", "program": "our DFT code", "energy_above_hull_meV_per_atom": 0, "magnetic_order": "none"}, "notes_on_the_results": {"notes": ["Part of La 5d lies far down, among the s bands, which pull its lower mark down to −10.8 eV, and can pull its centre too, which comes out at −2.54 eV, so neither is given as a value."]}, "run_times": {"this_property": ["Our DFT code, r²SCAN+rVV10 single point with density of states (4 atoms, 7×7×7 k-mesh, 16×16×16 k-mesh for the density of states): 12 s on 16 vCPUs (Intel Xeon)."]}}